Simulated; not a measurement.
{"formula": "BaLaAgSe2S", "space_group": "Cmcm", "property": "surface energy and band edges", "of": {"face": "(1 3 0)", "termination": "Ag, with BaS at 0.62 Å beneath it as cut"}, "method": {"name": "r²SCAN+rVV10 on a slab, with HSE06 for the band edges that are marked so", "program": "dft", "known_error": "In our tests on ten faces, ionisation energies were on average 0.4 eV off in HSE06 and 0.8 in r²SCAN, and up to 1.1 and 1.7 too low (MgO), and seven faces' affinities 0.3 and 0.4 eV off on average, and up to 0.9 and 1.2; the surface energy is untested."}, "notes": ["The band edges are the crystal's own, and leave out the face's states in the gap.", "The cut breaks 3.9 Ba–Se (3.41 Å), 3.9 La–Se (3.03 Å), 1.9 Ag–S (2.60 Å) and 1.9 Ba–S (3.17 Å) bonds per nm², besides 3.9 Ag–La (3.49 Å) contacts, for the two new faces together.", "The slab is bare and stoichiometric. A learned potential (PET-OMat) chose its cut and starting positions, from which r²SCAN+rVV10 relaxed it, with its middle held. A reconstruction may have been missed.", "The remaining notes are on the crystal's structure and ground state.", "r²SCAN+rVV10 puts Cu's and Ag's filled d levels too high, so such a compound's gap is typically 0.6 to 1.1 eV too narrow, and can close."], "structure": {"cell": {"a": 4.343, "b": 14.02, "c": 10.804}, "sites": [["Ag", "4c", 0, 0.4732, 0.25], ["Ba", "4c", 0, 0.7399, 0.25], ["La", "4a", 0, 0, 0], ["Se", "8f", 0, 0.3567, 0.0588], ["S", "4c", 0, 0.0755, 0.25]], "relaxed_in": "r²SCAN+rVV10", "starting_structure": "a calculated one from the Open Quantum Materials Database", "slab": {"atoms": 72, "thickness_A": 19.1, "surface_cell": {"a": 9.57, "b": 10.8, "gamma": 90.0}}}, "values": {"surface_energy_J_per_m2": 0.6, "ionisation_energy_eV": 4.59, "electron_affinity_eV": 2.72, "ionisation_energy_hse06_eV": 4.87, "electron_affinity_hse06_eV": 2.56, "gap_at_face_eV": 1.68, "filled_surface_states_above_valence_top_eV": 0.19, "tensile_surface_stress_averaged_over_directions_N_per_m": 0.6, "outer_atoms_move_out_from_slab_middle_A": {"Ag": -0.42}}, "ground_state": {"method": "r²SCAN+rVV10", "program": "dft", "energy_above_hull_meV_per_atom": 0, "magnetic_order": "none"}, "run_times": {"this_property": ["The learned potential PET-OMat, first guess at the structure, which DFT may not use (12 atoms): 11 s on 4 vCPUs (AMD EPYC).", "The learned potential PET-OMat, screening and relaxations of candidate slabs, 3 runs (at most 128 atoms): from 37 s (1 face) to 4.6 min (14 faces) on 16 vCPUs, summing to 6.0 min.", "r²SCAN+rVV10 relaxation in a fixed cell, 6 runs (cell with vacuum): from 26 s (48 atoms, 4 k-points, 5 steps) to 78 s (72 atoms, 4 k-points, 5 steps) on 16 vCPUs (AMD EPYC), summing to 4.8 min.", "r²SCAN+rVV10 single point, 6 runs (cell with vacuum): from 21 s (36 atoms, 10 k-points) to 46 s (60 atoms, 10 k-points) on 16 vCPUs (AMD EPYC), summing to 2.9 min.", "r²SCAN+rVV10 single point, 6 runs: from 22 s (12 atoms, 48 k-points) to 60 s (24 atoms, 10 k-points, cell with vacuum) on 4 vCPUs (AMD EPYC), summing to 3.8 min.", "r²SCAN+rVV10 single point with band energies, 3 runs (cell with vacuum): from 1.8 min (48 atoms, 10 k-points, bands at 21 k-points) to 2.1 min (60 atoms, 10 k-points, bands at 21 k-points) on 16 vCPUs (AMD EPYC), summing to 5.8 min.", "r²SCAN+rVV10 single point with band energies, 2 runs (12 atoms, bands at 1 k-point): 11 s (24 k-points) and 15 s (48 k-points) on 4 vCPUs (AMD EPYC).", "HSE06 single point with band energies (12 atoms, 48 k-points, bands at 2 k-points): 36 s on 16 vCPUs (AMD EPYC).", "HSE06 single point, 3 runs (cell with vacuum): from 46 s (24 atoms, 3 k-points) to 3.1 min (48 atoms, 4 k-points) on 16 vCPUs (AMD EPYC), summing to 4.8 min.", "Together these used 7.0 vCPU-hours.", "These runs were for 3 cuts of its faces together."]}}